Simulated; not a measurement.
{"formula": "CuTe", "space_group": "C2/m", "property": "relaxed structure and formation energy", "method": {"name": "r²SCAN", "program": "dft", "known_error": "On compounds other than oxides and halides in our tests, it missed measured formation enthalpies by 0.06 eV per atom and volumes by 1.6% on average. Its competing phases and elements may have used any of our builds. Put on one zero, their energies agreed within 0.13 meV per atom in nine of ten, but about one magnetic run in fifty ended in another state."}, "notes": ["A learned potential took the relaxation's first steps, and DFT finished it. No distortion of lower symmetry was looked for, except any that an order of spins or orbitals brings, so the crystal may be unstable against one.", "The values with spin–orbit coupling rest on a further run, with no atom moved. All the others leave it out.", "The hull is built from a list of measured and predicted phases of these elements, in the same method. Most of those were relaxed by a learned potential and then loosely by DFT, which in a few left the potential's cell as it was.", "In our tests the cohesive energies of 22 transition metals missed by 0.4 eV per atom on average, and a compound carries its elements' errors in proportion.", "The states at the Fermi level are averaged over about 0.1 eV.", "The formation energy is relative to fcc Cu and trigonal Te."], "structure": {"cell": {"a": 5.089, "b": 6.539, "c": 5.79, "beta": 104.41}, "sites": [["Cu", "4g", 0, 0.1986, 0], ["Te", "4i", 0.2457, 0, 0.7284]], "relaxed_in": "r²SCAN", "before_relaxation": {"source": "a calculated one from the Alexandria database", "space_group": "C2/m", "cell": {"a": 5.094, "b": 6.652, "c": 5.795, "beta": 104.91}, "sites": [["Cu", "4g", 0, 0.1976, 0], ["Te", "4i", 0.2475, 0, 0.7271]]}}, "values": {"formation_energy_eV_per_atom": -0.074, "energy_above_hull_meV_per_atom": 17, "cohesive_energy_eV_per_atom": 3.16, "band_gap_eV": 0.0, "states_at_fermi_level_per_eV_per_atom": 0.52, "unenhanced_sommerfeld_coefficient_mJ_per_K2_per_mol_of_atoms": 1.22, "density_g_per_cm3": 6.8, "volume_Å3_per_atom": 23.33, "magnetic_order": "none", "formation_energy_with_spin_orbit_eV_per_atom": -0.073, "band_gap_with_spin_orbit_eV": 0.0, "states_at_fermi_level_with_spin_orbit_per_eV_per_atom": 0.49, "dimensions_of_bonding": 3, "is_polar": false, "nearest_neighbours_Å": {"Cu–Te": 2.59}, "neighbours": {"Cu": "4 Te (2 at 2.59 and 2 at 2.65 Å) and 3 Cu (1 at 2.60 and 2 at 2.63 Å) [CuTe₄, with angles of 84, 105 and 120°]", "Te": "4 Cu (2 at 2.59 and 2 at 2.65 Å) and 1 Te at 3.16 Å"}, "lowest_mixture_of_other_formulas": [{"formula": "Cu5Te4", "space_group": "Pmm2", "share_of_atoms": 0.9, "formation_energy_eV_per_atom": -0.081, "structure_is_from": "our own calculations"}, {"formula": "Te", "share_of_atoms": 0.1}], "energy_above_that_mixture_meV_per_atom": -1}, "measured": ["Measured on CuTe (Pmmn): cohesive energy 578 kJ/mol (heats of formation).", "Measured on CuTe (Pmmn): cohesive energy 578 kJ/mol, or 3 eV per atom (heats of formation).", "Measured on CuTe (vulcanite, Pmmn): density 7.1 g/cm³ (calculated from unit cell, X-ray).", "Measured on CuTe (orthorhombic, Pmmn): density 7.09 g/cm³ (298 K).", "Measured on CuTe (Pmmn): formation enthalpy -23.5 kJ/mol, or -0.122 eV per atom (give or take 0.016, at 298 K, from the electromotive force of cells).", "Measured on CuTe (Pmmn): formation enthalpy -0.1223 eV/atom (powder, 298 K, emf).", "Measured on CuTe (Pmmn): formation enthalpy -6 kcal/mol (298 K).", "Measured on CuTe (Pmmn): volume 22.45 Å³/atom (diffraction).", "Measured on CuTe (Pmmn): volume 21.37 Å³/atom (diffraction)."], "notes_on_the_results": {"notes": ["Through its 4 Te, Cu shares edges with 4 Cu, and corners with 4 Cu (Cu–Te–Cu 105°).", "The crystal lies 17 meV per atom above another structure of this formula, one from our own calculations in space group C2/m too but with its atoms arranged differently. That structure has a formation energy of −0.091 eV per atom and 24.4 Å³ per atom, and is listed with 8 atoms in its primitive cell. On its own mesh of k-points, that structure's gap is zero in r²SCAN.", "Another structure of this formula, a measured one (COD 1526237) in space group Pmmn, lies 5 meV per atom below the crystal, which counts as a tie, and its volume is about 4% larger.", "No lower state came from starting with parallel spins."]}, "run_times": {"relaxation_and_ground_state": ["The learned potential PET-MAD, first guess at the structure, which DFT may not use (4 atoms): 14 s on 4 vCPUs (AMD EPYC).", "r²SCAN single point, 4 runs (4 atoms): from 8 s (360 k-points, light settings) to 12 s (360 k-points, spin-polarised, light settings) on 4 vCPUs (AMD EPYC), summing to 39 s.", "r²SCAN relaxation, 2 runs (4 atoms, 6 steps): 12 s (432 k-points) and 25 s (2,352 k-points) on 16 vCPUs (AMD EPYC).", "r²SCAN single point with band energies (4 atoms, 480 k-points, bands at 609 k-points): 8 s on 16 vCPUs (AMD EPYC).", "r²SCAN single point with density of states (4 atoms, 1,764 k-points): 13 s on 16 vCPUs (AMD EPYC).", "r²SCAN+SOC single point with density of states (4 atoms, 1,764 k-points): 46 s on 16 vCPUs (AMD EPYC).", "Together these used 31 vCPU-minutes."]}}